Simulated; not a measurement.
{"formula": "HfSnGe2O7", "space_group": "C2", "property": "infrared spectrum", "method": {"name": "r²SCAN, from the harmonic vibrations at Γ and the Born charges", "program": "dft", "known_error": "In our tests of r²SCAN on 200 measured infrared and Raman lines of 41 crystals, half of the frequencies were within 1.6% and nine in ten within 7%, soft ones worst, but no intensity was compared with a measurement."}, "notes": ["By symmetry, the optical modes are 14A + 16B, seen in both Raman and infrared spectra.", "Only a few kinds of bond are examined in naming a mode's motion, so it may also stretch others.", "The lines are at their harmonic, transverse frequencies, and a negative one is imaginary. Stability away from Γ wasn't calculated. Intensities are areas, averaged over directions and for a mole of the formula as it's written. A relative one has the largest as 100. Brackets give the direction of the field that is absorbed. Only the main shares of the kinetic energy are given.", "The values leave out spin–orbit coupling.", "The remaining notes are on the crystal's structure and ground state.", "The gap in r²SCAN is typically 20 to 30% too narrow, by our tests."], "caution": "Some of these results are doubtful; see the notes after them.", "structure": {"cell": {"a": 7.192, "b": 8.66, "c": 4.863, "beta": 100.42}, "sites": [["Hf", "2a", 0, 0, 0], ["Sn", "2a", 0, 0.4011, 0], ["Ge", "4c", 0.2193, 0.6819, 0.4315], ["O", "2b", 0, 0.6144, 0.5], ["O", "4c", 0.1253, 0.1972, 0.2472], ["O", "4c", 0.1869, 0.8484, 0.2246], ["O", "4c", 0.1981, 0.0314, 0.7528]], "relaxed_in": "r²SCAN", "starting_structure": "a calculated one from the Open Quantum Materials Database"}, "values": {"infrared_active_lines": 30, "strongest_line_cm-1": null, "as_calculated_for_the_unstable_structure": {"strongest_line_cm-1": 697, "its_intensity_km_per_mol": 1903, "total_intensity_km_per_mol": 10142, "highest_polar_longitudinal_frequency_cm-1": 909, "lines": [{"frequency_cm-1": -32, "symmetry": "B (⊥ b)", "relative_intensity": 15, "raman_active": true, "kinetic_energy": "Sn 54%, O 35%"}, {"frequency_cm-1": 75, "symmetry": "B (⊥ b)", "relative_intensity": 0, "raman_active": true, "kinetic_energy": "Sn 46%, Hf 26%, O 24%"}, {"frequency_cm-1": 97, "symmetry": "B (⊥ b)", "relative_intensity": 9, "raman_active": true, "kinetic_energy": "O 54%, Sn 37%"}, {"frequency_cm-1": 132, "symmetry": "A (∥ b)", "relative_intensity": 0, "raman_active": true, "kinetic_energy": "O 36%, Hf 25%, Ge 20%"}, {"frequency_cm-1": 139, "symmetry": "A (∥ b)", "relative_intensity": 4, "raman_active": true, "kinetic_energy": "Sn 46%, O 34%, Ge 19%"}, {"frequency_cm-1": 146, "symmetry": "B (⊥ b)", "relative_intensity": 12, "raman_active": true, "kinetic_energy": "Ge 44%, O 32%"}, {"frequency_cm-1": 169, "symmetry": "A (∥ b)", "relative_intensity": 10, "raman_active": true, "kinetic_energy": "O 67%, Ge 24%", "motion": "turns Ge₂O₇ groups"}, {"frequency_cm-1": 189, "symmetry": "B (⊥ b)", "relative_intensity": 8, "raman_active": true, "kinetic_energy": "O 49%, Hf 30%, Ge 19%"}, {"frequency_cm-1": 191, "symmetry": "A (∥ b)", "relative_intensity": 6, "raman_active": true, "kinetic_energy": "O 71%, Hf 19%", "motion": "bends Ge₂O₇ groups"}, {"frequency_cm-1": 221, "symmetry": "B (⊥ b)", "relative_intensity": 31, "raman_active": true, "kinetic_energy": "O 59%, Hf 32%"}, {"frequency_cm-1": 253, "symmetry": "B (⊥ b)", "relative_intensity": 41, "raman_active": true, "kinetic_energy": "O 69%, Ge 28%", "motion": "bends Ge₂O₇ groups"}, {"frequency_cm-1": 272, "symmetry": "A (∥ b)", "relative_intensity": 4, "raman_active": true, "kinetic_energy": "Ge 42%, O 38%, Hf 18%"}, {"frequency_cm-1": 281, "symmetry": "B (⊥ b)", "relative_intensity": 17, "raman_active": true, "kinetic_energy": "O 81%, Ge 15%", "motion": "bends Ge₂O₇ groups"}, {"frequency_cm-1": 293, "symmetry": "A (∥ b)", "relative_intensity": 3, "raman_active": true, "kinetic_energy": "O 81%, Ge 16%", "motion": "bends Ge₂O₇ groups"}, {"frequency_cm-1": 307, "symmetry": "B (⊥ b)", "relative_intensity": 3, "raman_active": true, "kinetic_energy": "O 77%, Ge 18%", "motion": "bends Ge₂O₇ groups"}, {"frequency_cm-1": 315, "symmetry": "B (⊥ b)", "relative_intensity": 13, "raman_active": true, "kinetic_energy": "O 50%, Ge 38%"}, {"frequency_cm-1": 329, "symmetry": "A (∥ b)", "relative_intensity": 28, "raman_active": true, "kinetic_energy": "O 67%, Ge 33%", "motion": "bends Ge₂O₇ groups"}, {"frequency_cm-1": 368, "symmetry": "A (∥ b)", "relative_intensity": 0, "raman_active": true, "kinetic_energy": "O 93%", "motion": "bends Ge₂O₇ groups"}, {"frequency_cm-1": 381, "symmetry": "A (∥ b)", "relative_intensity": 6, "raman_active": true, "kinetic_energy": "O 70%, Ge 29%", "motion": "bends Ge₂O₇ groups"}, {"frequency_cm-1": 382, "symmetry": "B (⊥ b)", "relative_intensity": 8, "raman_active": true, "kinetic_energy": "O 92%", "motion": "bends Ge₂O₇ groups"}, {"frequency_cm-1": 439, "symmetry": "A (∥ b)", "relative_intensity": 31, "raman_active": true, "kinetic_energy": "O 52%, Ge 47%", "motion": "stretches Ge–O symmetrically"}, {"frequency_cm-1": 446, "symmetry": "B (⊥ b)", "relative_intensity": 12, "raman_active": true, "kinetic_energy": "O 77%, Ge 17%", "motion": "bends Ge₂O₇ groups"}, {"frequency_cm-1": 495, "symmetry": "A (∥ b)", "relative_intensity": 4, "raman_active": true, "kinetic_energy": "O 96%", "motion": "bends Ge₂O₇ groups"}, {"frequency_cm-1": 697, "symmetry": "B (⊥ b)", "relative_intensity": 100, "raman_active": true, "kinetic_energy": "O 84%, Ge 16%", "motion": "stretches Ge–O antisymmetrically"}, {"frequency_cm-1": 744, "symmetry": "B (⊥ b)", "relative_intensity": 68, "raman_active": true, "kinetic_energy": "O 88%", "motion": "stretches Ge–O"}, {"frequency_cm-1": 745, "symmetry": "A (∥ b)", "relative_intensity": 4, "raman_active": true, "kinetic_energy": "O 89%", "motion": "stretches Ge–O antisymmetrically"}, {"frequency_cm-1": 750, "symmetry": "A (∥ b)", "relative_intensity": 66, "raman_active": true, "kinetic_energy": "O 88%", "motion": "stretches Ge–O antisymmetrically"}, {"frequency_cm-1": 766, "symmetry": "B (⊥ b)", "relative_intensity": 16, "raman_active": true, "kinetic_energy": "O 92%", "motion": "stretches Ge–O"}, {"frequency_cm-1": 869, "symmetry": "A (∥ b)", "relative_intensity": 3, "raman_active": true, "kinetic_energy": "O 97%", "motion": "stretches Ge–O symmetrically"}, {"frequency_cm-1": 886, "symmetry": "B (⊥ b)", "relative_intensity": 11, "raman_active": true, "kinetic_energy": "O 97%", "motion": "stretches Ge–O antisymmetrically"}]}}, "ground_state": {"method": "r²SCAN", "program": "dft", "energy_above_hull_meV_per_atom": 90, "magnetic_order": "none"}, "notes_on_the_results": {"notes": ["No line or strength counts as a value, since the structure is unstable.", "The Born charges, as means over directions and each element's atoms, are 5.30 for Hf, 3.44 for Sn, 3.82 for Ge and −2.34 for O. A line's dipole needn't follow from the mean Born charges, since their principal values run from 2.51 to 4.30 for Sn and from −3.75 to −1.14 for O.", "An imaginary frequency means that in r²SCAN the crystal would distort along that vibration. Moving the atoms along the vibration at 32i cm⁻¹ would lower the space group to P1."]}, "run_times": {"this_property": ["r²SCAN DFPT Γ-point phonons, permittivity and Born charges with their ground state (11 atoms, 75 k-points, further k-points of its own for the field's response): 24 s on 16 vCPUs (AMD EPYC).", "r²SCAN DFPT Γ-point phonons with their ground state (11 atoms, 288 k-points): 54 s on 16 vCPUs (AMD EPYC).", "Together these used 21 vCPU-minutes."]}}